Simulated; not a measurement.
{"formula": "Zr2Fe2Ni5", "space_group": "C2/m", "property": "electric field gradients and quadrupole couplings", "method": {"name": "r²SCAN", "program": "our DFT code", "known_error": "In our tests on 74 crystals, none a known magnet or with a U, 83 quadrupole couplings lay typically 10% from the measured ones, but small ones can be far off, and in four salts with nearly degenerate d orbitals Fe's Mössbauer splittings were mostly 1.6 to 3 times too large."}, "notes": ["The gradients are for atoms at rest. Vzz is the tensor's principal value of largest size. A coupling is the size of eQVzz/h, for the isotope's tabulated quadrupole moment Q (Stone, IAEA, INDC(NDS)-0833, 2021). A site's number counts its element's sites in the structure's order.", "The gradients are those of the magnetic state, whose order, uneven filling of the orbitals or slight distortion can give a site a gradient or an asymmetry that the structure's symmetry forbids. Where it makes a site's atoms differ, the largest is given. An NQR line leaves out the hyperfine field of that order, which would split it.", "The remaining notes are on the crystal's structure and ground state.", "r²SCAN puts the magnetic metals Cr, Fe and Co too low in energy beside many of their compounds, so one that has been made can seem unstable, most of all where that element is among its competing phases.", "r²SCAN can give a metal moments that are too large, or that the real one lacks, and can choose the wrong order."], "caution": "Some of these results are doubtful; see the notes after them.", "structure": {"cell": {"a": 4.642, "b": 8.381, "c": 6.357, "beta": 107.63}, "sites": [["Zr", "4i", 0.3782, 0, 0.722], ["Fe", "4e", 0.25, 0.25, 0], ["Ni", "2a", 0, 0, 0], ["Ni", "8j", 0.1421, 0.1662, 0.3432]], "relaxed_in": "r²SCAN", "starting_structure": "a calculated one, made by putting other elements into a structure from the Materials Project or the Crystallography Open Database and relaxing it with the learned potential PET-OMat"}, "values": {"sites": {"Zr": {"Vzz_1e21_V_per_m2": 4.27, "asymmetry": 0.12, "isotope": "91Zr", "quadrupole_coupling_size_MHz": 18.2, "highest_NQR_line_MHz": 5.44}, "Fe": {"Vzz_1e21_V_per_m2": -5.98, "asymmetry": 0.17}, "Ni1": {"Vzz_1e21_V_per_m2": -1.88, "asymmetry": 0.39, "Vzz_axis": "along b", "isotope": "61Ni", "quadrupole_coupling_size_MHz": 7.37, "highest_NQR_line_MHz": 3.78}, "Ni2": {"Vzz_1e21_V_per_m2": 2.34, "asymmetry": 0.55, "Vzz_axis": "at 65° to its shortest bond (to Ni)", "isotope": "61Ni", "quadrupole_coupling_size_MHz": 9.18, "highest_NQR_line_MHz": 4.82}}}, "ground_state": {"method": "r²SCAN", "program": "our DFT code", "energy_above_hull_meV_per_atom": 36, "magnetic_order": "ferromagnetic"}, "notes_on_the_results": {"notes": ["By Löwdin's projections, Ni1's d orbitals hold 8.79 electrons, and dxy + dx²−y² − (dxz + dyz)/2 − dz² is +0.05, with z along the axis of Vzz; Ni2's d orbitals hold 8.84 electrons, and dxy + dx²−y² − (dxz + dyz)/2 − dz² is +0.05, with z along the axis of Vzz. These counts move charge from anions to cations, so they compare only between sites with like neighbours, and to about 0.03 electron. A positive imbalance makes Vzz more positive, but uneven p orbitals, which aren't counted, often outweigh it.", "The gradient at Ni1 and Ni2 is less sure than the known error says. In our repeats of gradients over 0.3 × 10²¹ V/m² that passed our other checks, our DFT code's and VASP's sizes differed by over a quarter at 17 of 48 sites of Ni and 12 of 44 of Ir, against 4% of all others.", "At Zr and Fe, a coarser mesh of k-points may change the gradient by up to a quarter, or by 0.04 × 10²¹ V/m² where it is small."]}, "run_times": {"this_property": ["Our DFT code, r²SCAN single point with electric field gradients, 2 runs (9 atoms, spin-polarised): 2.0 min (1,680 k-points) and 5.4 min (3,300 k-points) on 16 vCPUs (Intel Xeon).", "Our DFT code, r²SCAN single point (9 atoms, 768 k-points, spin-polarised): 2.0 min on 16 vCPUs (Intel Xeon).", "Together these used 2.5 vCPU-hours."]}}